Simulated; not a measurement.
{"formula": "BaMg(CO3)2", "space_group": "R-3c", "property": "lattice thermal conductivity", "of": {"temperature_K": 600}, "method": {"name": "the phonons' Boltzmann equation with three-phonon, four-phonon and isotope scattering, and wave-like tunnelling between branches, on forces from r²SCAN", "program": "The DFT code, phono3py 4.13 and FourPhonon 1.3, with our own scripts for the force constants", "known_error": "In our tests near 300 K, some in PBEsol, crystals that were too anharmonic for this method or had imaginary modes came out at 0.3 to 4 times the measured value."}, "notes": ["The crystal is taken as perfectly ordered, and any mixing of its elements on one kind of site, as in a solid solution, would usually lower the conductivity, and greatly if their masses differ widely.", "Wavevectors q are in the reciprocal axes of the conventional cell.", "The remaining notes are on the crystal's structure and ground state.", "The gap in r²SCAN is typically 20 to 30% too narrow, by our tests."], "caution": "Some of these results are doubtful; see the notes after them.", "structure": {"cell": {"a": 5.025, "c": 33.489}, "sites": [["Ba", "6a", 0, 0, 0.25], ["Mg", "6b", 0, 0, 0], ["C", "12c", 0, 0, 0.1306], ["O", "36f", 0.0418, 0.4821, 0.2962]], "relaxed_in": "r²SCAN", "starting_structure": "a calculated one from the Materials Project"}, "values": {"conductivity_W_per_m_K": null}, "ground_state": {"method": "r²SCAN", "program": "dft", "energy_above_hull_meV_per_atom": 1, "magnetic_order": "none"}, "notes_on_the_results": {"notes": ["The conductivity isn't settled, since at 600 K the calculated widths of its phonons are on average 44.8% of their frequencies, counting none as over 100%, and we trust this perturbation theory only up to 8%. Without four-phonon scattering, whose calculated rates are unsure once they are so high, the mean width would be 12.7%. The fitted force constants give no imaginary phonon.", "The solution itself came to 1.18 W/(m K), as a mean over directions. That and the figures below may be far off, and count as no values. In our tests, crystals that were too anharmonic mostly came out at 0.4 to 0.9 times their measured conductivities, but CuI at 4 times. The force constants were fitted to the forces in 70 randomly displaced supercells, with Born charges found by perturbation theory with r²SCAN.", "By direction, the solution came to 1.58 W/(m K) in the plane of a and b, and 0.40 along c.", "The heat capacity is 2.81 MJ/(m³ K). In displacements as large as classical thermal motion's, the cubic forces are 20% of the harmonic ones. The strongest bonds set that figure, which says little of a loosely held atom. Over all the modes, most of which carry little heat, the phonons' widths are on average 44.8% of their frequencies, and would be 12.7% without four-phonon scattering. Four-phonon collisions make 58% of the scattering of those that carry the heat.", "Half of the heat is carried by phonons below 196 cm⁻¹, and nine tenths below 402, in a spectrum that reaches 1568 and whose widest gap runs from 1125 to 1419. Half is carried by free paths of over 0.16 nm, in modes that hold 8.4% of the heat capacity. Half is carried by phonons that are faster than 2.0 km/s, and half by those that live longer than 0.09 ps. These medians follow whichever modes still carry the heat, so more scattering can raise them. Those figures are of the mean over directions. In the worst one, half of the heat is carried by modes that hold 3.3% of the heat capacity, and the carriers' velocities have a median component that way of 1.2 km/s, and their lifetimes a median of 0.09 ps. In the best, those are 4.7%, 1.5 km/s and 0.09 ps.", "By frequency, in steps of 100 cm⁻¹ from zero, the shares of the heat are 21, 30, 16, 22, 4, 0, 1 and 2%, with 4% above 800. By branch, counted from the lowest at each wavevector, the first 6 carry 2, 4, 5, 3, 2 and 2%, and the other 54 together 81%.", "These are the 8 modes with the largest shares of the heat on this mesh of 441 wavevectors, each with its number of equivalent wavevectors, its frequency, speed and lifetime, and their joint share: branch 3 at q = (0, 0, 1/3), ×2, 14 cm⁻¹, 4.2 km/s, 2.5 ps, 1.8%; branch 1 at q = (0, 0, 1/3), ×2, 7 cm⁻¹, 2.0 km/s, 5.7 ps, 0.9%; branch 2 at q = (0, 0, 1/3), ×2, 7 cm⁻¹, 2.0 km/s, 5.7 ps, 0.9%; branch 3 at q = (0, 1/7, 1/3), ×6, 38 cm⁻¹, 2.8 km/s, 0.22 ps, 0.8%; branch 3 at q = (1/7, 0, 0), ×6, 40 cm⁻¹, 3.0 km/s, 0.15 ps, 0.8%; branch 4 at q = (1/7, 0, 2/3), ×6, 46 cm⁻¹, 2.9 km/s, 0.20 ps, 0.7%; branch 36 at q = (2/7, 1/7, 2/3), ×12, 378 cm⁻¹, 2.8 km/s, 0.17 ps, 0.7%; branch 35 at q = (2/7, 1/7, 0), ×12, 373 cm⁻¹, 2.7 km/s, 0.16 ps, 0.6%. The modes nearest Γ also stand for the longer waves that the mesh misses, so their shares, and those of the lowest frequencies, depend on the mesh. The four-phonon rates are sampled at random, so the lifetime and share of a mode that is scattered mostly that way can be far off.", "It would be 31% higher without four-phonon scattering, the same with one isotope of each element, and the same by relaxation times, which treat every collision as resisting the flow. Tunnelling between modes gives 92% of it, or 1.1 W/(m K), which is left out of the shares of the heat above. In grains of 100 nm, whose walls scatter every phonon, it is 1.18 W/(m K), or 100% as much. Of the heat in those grains, tunnelling aside, half is carried below 196 cm⁻¹ and nine tenths below 402, and the lowest three branches carry 12%. With the bulk crystal's tunnelling, the conductivity within such a grain is 1.57 W/(m K) along a, 1.57 along b and 0.40 along c. Tunnelling isn't calculated again for the mean values without four-phonon scattering, with one isotope of each element and in grains, but is held at 1.1 W/(m K).", "By the fitted force constants, the lowest optical mode at Γ is 35 cm⁻¹, with 50% of its kinetic energy on O and 43% on Ba; and the lowest mode of the waves that double the cell, at q = (0, 0, 3/2), is 30 cm⁻¹, moving the atoms mostly perpendicular to c, with 49% of its kinetic energy on Ba and 37% on O. Under 40 cm⁻¹ the fit can be off by tens of cm⁻¹, and can hide a weak instability.", "At 600 K its phonons are strongly damped. Heat then also shifts their frequencies, which is left out, and can change the value by a third or more. The widths and the four-phonon share may be too high, and the conductivity too low, since the crystal has stiff bonds, with phonons up to 1568 cm⁻¹, and where such bonds swing, as in a molecular ion, this method can overstate four-phonon scattering.", "A separate calculation of its harmonic spectrum, by frozen waves, found no imaginary mode at its own wavevectors.", "The remaining notes are on the crystal's structure and ground state.", "The crystal's relaxation began in space group C2/c with 20 atoms in the primitive cell, and ended within 0.03 Å of the higher symmetry of space group R-3c."]}, "run_times": {"this_property": ["Drawing of randomly displaced supercells: 2 s on 4 vCPUs (Intel Xeon).", "r²SCAN single point, 66 runs: from 8 s (100 atoms, 2 k-points) to 24 s (100 atoms, 2×2×2 k-mesh) on 16 vCPUs, summing to 15 min.", "r²SCAN single point, 8 runs: from 12 s (60 atoms, 3 k-points) to 20 s (80 atoms, 3 k-points) on 4 vCPUs (AMD EPYC), summing to 2.3 min.", "r²SCAN DFPT permittivity and Born charges with their ground state (20 atoms, 36 k-points, further k-points of its own for the field's response): 23 s on 16 vCPUs (AMD EPYC).", "phono3py and FourPhonon, phonon Boltzmann transport with three-phonon scattering and randomly sampled four-phonon processes, after a fit of force constants to given forces (20 atoms, 441 three-phonon q-points): 10 min on 16 vCPUs (AMD EPYC).", "Together these used 7.0 vCPU-hours."]}}